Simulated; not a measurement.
{"series": "elimination from an adsorbed fragment, as the cover of the other sites changes (reaction: SiHCl* → Si* + HCl(g); crystal: Si; face: (001)-2×1; bridging the two atoms of one dimer (Si and Si))", "what_changes": "the cover of the other sites", "about": "These values are gathered from the members' own records, and the series may have further members that aren't given here. A pair of members is compared in the methods that have both. The methods disagree on it if two put it in opposite orders, each by more than any stated margin, and it's otherwise too close to tell if one is within that margin. Signs are counted likewise. A percentage is null where the mean size is within the margin. Agreement between methods doesn't show that they're right.", "quantities": [{"quantity": "the largest rise on the whole way from the reactants to the products, any desorption included, in eV", "methods_and_checks": [{"for": ["H"], "about": "Plane-wave PAW DFT on slabs in the DFT code, with no zero-point terms. A learned potential proposed the structures, r²SCAN+rVV10 converged them, and any other method is a single point on those. This sort of step hasn't been checked against measurements. Where 17 of our saddles' energies from the gas were set against experiments, mostly for small molecules on silicon and metals, r²SCAN+rVV10 was off by 0.38 eV on average (70% of their mean size), and too low in 16. On the same structures the error was 0.30 eV (55%) in rev-vdW-DF2, 0.28 eV (51%) in RPBE. RPBE has no dispersion term, so can put a state that dispersion binds, as it does a large adsorbed molecule, far too high. The methods' agreement is therefore also counted without it. A value “on a cluster” is a hybrid's on the slab, corrected to the named method on a cluster that is cut from it, and so isn't independent of that hybrid's."}, {"for": ["none"], "about": "Plane-wave PAW DFT on slabs in the DFT code, with no zero-point terms. A learned potential proposed the structures, r²SCAN+rVV10 converged them, and any other method is a single point on those. This sort of step hasn't been checked against measurements. Where 17 of our saddles' energies from the gas were set against experiments, mostly for small molecules on silicon and metals, r²SCAN+rVV10 was off by 0.38 eV on average (70% of their mean size), and too low in 16. On the same structures the error was 0.30 eV (55%) in rev-vdW-DF2, 0.28 eV (51%) in RPBE. RPBE has no dispersion term, so can put a state that dispersion binds, as it does a large adsorbed molecule, far too high. The methods' agreement is therefore also counted without it."}], "members": [{"member": "H", "r²SCAN+rVV10": 2.63, "CCSD(T) on a cluster": 2.76, "HSE06-D3(BJ)": 2.62, "rev-vdW-DF2": 2.39, "RPBE": 2.39, "ωB97M-V on a cluster": 2.76}, {"member": "none", "note": "Its own record lists a doubt.", "r²SCAN+rVV10": 2.54, "HSE06-D3(BJ)": 2.48, "rev-vdW-DF2": 2.2, "RPBE": 1.98}], "agreement": {"margin": 0.03, "all methods but CCSD(T) on a cluster and RPBE and ωB97M-V on a cluster": {"on_each_member's_sign": {"agree": 2, "disagree": 0}, "on_each_pair's_order": {"agree": 1, "disagree": 0}}, "all methods": {"on_each_member's_sign": {"agree": 2, "disagree": 0}, "on_each_pair's_order": {"agree": 1, "disagree": 0}}, "HSE06-D3(BJ) against r²SCAN+rVV10": {"on_each_member's_sign": {"agree": 2, "disagree": 0}, "on_each_pair's_order": {"agree": 1, "disagree": 0}, "mean_difference": -0.035, "mean_absolute_difference_as_percent_of_the_mean_size": 1.4, "mean_absolute_difference_in_changes_between_members_as_percent_of_their_mean_size": 55.6}, "rev-vdW-DF2 against r²SCAN+rVV10": {"on_each_member's_sign": {"agree": 2, "disagree": 0}, "on_each_pair's_order": {"agree": 1, "disagree": 0}, "mean_difference": -0.29, "mean_absolute_difference_as_percent_of_the_mean_size": 11.2, "mean_absolute_difference_in_changes_between_members_as_percent_of_their_mean_size": 111.1}, "RPBE against r²SCAN+rVV10": {"on_each_member's_sign": {"agree": 2, "disagree": 0}, "on_each_pair's_order": {"agree": 1, "disagree": 0}, "mean_difference": -0.4, "mean_absolute_difference_as_percent_of_the_mean_size": 15.5, "mean_absolute_difference_in_changes_between_members_as_percent_of_their_mean_size": 355.6}}}, {"quantity": "the reaction energy, in eV", "methods_and_checks": [{"for": ["H"], "about": "Plane-wave PAW DFT on slabs in the DFT code, with no zero-point terms. A learned potential proposed the structures, r²SCAN+rVV10 converged them, and any other method is a single point on those. This sort of step hasn't been checked against measurements. Where 17 of our saddles' energies from the gas were set against experiments, mostly for small molecules on silicon and metals, r²SCAN+rVV10 was off by 0.38 eV on average (70% of their mean size), and too low in 16. On the same structures the error was 0.30 eV (55%) in rev-vdW-DF2, 0.28 eV (51%) in RPBE. RPBE has no dispersion term, so can put a state that dispersion binds, as it does a large adsorbed molecule, far too high. The methods' agreement is therefore also counted without it. A value “on a cluster” is a hybrid's on the slab, corrected to the named method on a cluster that is cut from it, and so isn't independent of that hybrid's."}, {"for": ["none"], "about": "Plane-wave PAW DFT on slabs in the DFT code, with no zero-point terms. A learned potential proposed the structures, r²SCAN+rVV10 converged them, and any other method is a single point on those. This sort of step hasn't been checked against measurements. Where 17 of our saddles' energies from the gas were set against experiments, mostly for small molecules on silicon and metals, r²SCAN+rVV10 was off by 0.38 eV on average (70% of their mean size), and too low in 16. On the same structures the error was 0.30 eV (55%) in rev-vdW-DF2, 0.28 eV (51%) in RPBE. RPBE has no dispersion term, so can put a state that dispersion binds, as it does a large adsorbed molecule, far too high. The methods' agreement is therefore also counted without it."}], "members": [{"member": "H", "r²SCAN+rVV10": 2.57, "HSE06-D3(BJ)": 2.53, "rev-vdW-DF2": 2.25, "RPBE": 2.02, "ωB97M-V on a cluster": 2.44}, {"member": "none", "note": "Its own record lists a doubt.", "r²SCAN+rVV10": 2.54, "HSE06-D3(BJ)": 2.48, "rev-vdW-DF2": 2.2, "RPBE": 1.98}], "agreement": {"margin": 0.03, "all methods but RPBE and ωB97M-V on a cluster": {"on_each_member's_sign": {"agree": 2, "disagree": 0}, "on_each_pair's_order": {"agree": 0, "disagree": 0, "too_close_to_tell": 1}}, "all methods": {"on_each_member's_sign": {"agree": 2, "disagree": 0}, "on_each_pair's_order": {"agree": 0, "disagree": 0, "too_close_to_tell": 1}}, "HSE06-D3(BJ) against r²SCAN+rVV10": {"on_each_member's_sign": {"agree": 2, "disagree": 0}, "on_each_pair's_order": {"agree": 0, "disagree": 0, "too_close_to_tell": 1}, "mean_difference": -0.05, "mean_absolute_difference_as_percent_of_the_mean_size": 2.0, "mean_absolute_difference_in_changes_between_members_as_percent_of_their_mean_size": null}, "rev-vdW-DF2 against r²SCAN+rVV10": {"on_each_member's_sign": {"agree": 2, "disagree": 0}, "on_each_pair's_order": {"agree": 0, "disagree": 0, "too_close_to_tell": 1}, "mean_difference": -0.33, "mean_absolute_difference_as_percent_of_the_mean_size": 12.9, "mean_absolute_difference_in_changes_between_members_as_percent_of_their_mean_size": null}, "RPBE against r²SCAN+rVV10": {"on_each_member's_sign": {"agree": 2, "disagree": 0}, "on_each_pair's_order": {"agree": 0, "disagree": 0, "too_close_to_tell": 1}, "mean_difference": -0.555, "mean_absolute_difference_as_percent_of_the_mean_size": 21.7, "mean_absolute_difference_in_changes_between_members_as_percent_of_their_mean_size": null}}}]}